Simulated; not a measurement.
{"formula": "Fe2AlB2", "space_group": "P4/mbm", "property": "electric field gradients and quadrupole couplings", "method": {"name": "r²SCAN", "program": "dft", "known_error": "In our tests on 74 crystals, none a known magnet or with a U, 83 quadrupole couplings lay typically 10% from the measured ones, but small ones can be far off, and in four salts with nearly degenerate d orbitals Fe's Mössbauer splittings were mostly 1.6 to 3 times too large."}, "notes": ["The gradients are for atoms at rest. Vzz is the tensor's principal value of largest size. A coupling is the size of eQVzz/h, for the isotope's tabulated quadrupole moment Q (Stone, IAEA, INDC(NDS)-0833, 2021).", "The gradients are those of the magnetic state, whose order, uneven filling of the orbitals or slight distortion can give a site a gradient or an asymmetry that the structure's symmetry forbids. Where it makes a site's atoms differ, the largest is given. An NQR line leaves out the hyperfine field of that order, which would split it.", "The remaining notes are on the crystal's structure and ground state.", "r²SCAN puts the magnetic metals Cr, Fe and Co too low in energy beside many of their compounds, so one that has been made can seem unstable, most of all where that element is among its competing phases.", "r²SCAN can give a metal moments that are too large, or that the real one lacks, and can choose the wrong order."], "caution": "Some of these results are doubtful; see the notes after them.", "values": {"sites": {"Fe": {"Vzz_1e21_V_per_m2": 1.99, "asymmetry": 0.5}, "Al": {"Vzz_1e21_V_per_m2": 0.26, "asymmetry": 0.0, "Vzz_axis": "along c", "isotope": "27Al", "quadrupole_coupling_size_MHz": 0.922, "highest_NQR_line_MHz": 0.277}, "B": {"Vzz_1e21_V_per_m2": -0.31, "asymmetry": 0.83, "isotope": "11B", "quadrupole_coupling_size_MHz": 0.305, "highest_NQR_line_MHz": 0.169}}}, "structure": {"cell": {"a": 5.546, "c": 2.861}, "sites": [["Fe", "4g", 0.1736, 0.6736, 0], ["Al", "2b", 0, 0, 0.5], ["B", "4h", 0.3875, 0.8875, 0.5]], "relaxed_in": "r²SCAN", "starting_structure": "a calculated one from the Alexandria database"}, "ground_state": {"method": "r²SCAN", "program": "dft", "energy_above_hull_meV_per_atom": 23, "magnetic_order": "ferromagnetic"}, "notes_on_the_results": {"notes": ["By Löwdin's projections, Al's p orbital along the axis of Vzz holds 0.81 electrons, and the two across it 0.70 each on average. These counts move charge from anions to cations, so they compare only between sites with like neighbours, and to about 0.03 electron. In our tests an imbalance of under 0.2 electron followed the gradient poorly.", "At Fe and B, a coarser mesh of k-points may change the gradient by up to a quarter, or by 0.04 × 10²¹ V/m² where it is small.", "Where the asymmetry is near 1, Vzz's sign and axis say little.", "The remaining notes are on the crystal's structure and ground state.", "The crystal lies 23 meV per atom above another structure of this formula, one from our own calculations in space group Pbam.", "Another structure of this formula, a measured one (COD 1530233) in space group Cmmm, lies 18 meV per atom below the crystal."]}, "run_times": {"this_property": ["r²SCAN single point with electric field gradients, 2 runs (10 atoms, spin-polarised): 22 s (2,106 k-points) and 53 s (4,536 k-points) on 16 vCPUs (AMD EPYC).", "r²SCAN single point (10 atoms, 1,176 k-points, spin-polarised): 23 s on 16 vCPUs (AMD EPYC).", "Together these used 26 vCPU-minutes."]}}